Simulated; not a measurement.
{"material": "amorphous SiO₂/largely crystalline HfO₂ with an oxide layer of 75% Al and 25% Ga", "family": "dipole layers between amorphous silica and largely crystalline hafnia", "design": {"dopant": "Ga", "codopant": "Al", "share": 75}, "added_cations_1e14_per_cm2": {"Al": 5.44, "Ga": 1.81}, "method": "Learned potentials made this structure. NEP89 quenched the two films, and PET-MAD relaxed them, and then, with every mass set to 25 u, melted the middle of the stack at 5000 K, held it at 3200 K for 4.5 ps, cooled it to 1400 K in 9 ps and then to 100 K, and relaxed it. r²SCAN at 500 eV (PAW, Γ point, dipole correction) then relaxed it for up to 12 steps, towards 0.12 eV/Å. Atoms tagged 0 stayed where the potentials put them, and those tagged 2 moved as one body. The undoped stacks' and crystalline oxides' values were calculated beforehand in the DFT code, with the same PAW files. A threshold shift is the vacuum step of a blank, which is the same stack with a layer of HfO₂, less this stack's.", "check_against_measurements": "This method missed its check: for six elements, differences between mean shifts were 0.32 V off, where 0.25 was allowed and predicting no change gives 0.44. That supports a large change's direction, and not its size. The other quantities are unchecked. Measured with Al alone, in other stacks: +40 mV for each 10¹⁴/cm² (Suarez-Segovia et al., IEEE Electron Device Letters), and +0.12 V for 0.56 nm of its oxide (Zheng et al., IEEE Transactions on Electron Devices, 2022). No measured shift was compared for Ga.", "limits": "There is no silicon channel, gate metal or fixed charge, and the layer was put at the interface by hand. The potentials have no explicit long-range electrostatics. PET-MAD's energies favour large dipoles more than r²SCAN's do, so it probably exaggerates differences between layers. The slab's free faces can set its gap. The melt's height is fixed by an assumed volume for each oxide, which the added thickness mostly repeats.", "note": "This is one small glass. Its step scatters from glass to glass by 0.6 to 1.2 V, depending on the layer, so only the mean of many is a prediction. A state's shares are as the DFT code divides it among the atoms, and another division would give other shares.", "zero_of_the_shifts": "The blank only adds HfO₂ to HfO₂, which should shift nothing, yet its vacuum step lies 0.26 ± 0.05 V from that of the stack with no layer, for an unknown cause. So the zero of these shifts is unsure by about that much, and those from the blank were mostly more negative than the measured ones.", "threshold_shift_of_all_cells_V": {"mean": 0.193, "standard_error": 0.076, "cells": 128, "mean_from_the_stack_with_no_layer": 0.458}, "r2SCAN": {"vacuum_step_hafnia_less_silica_eV": -1.88, "slab_gap_eV": 3.683, "highest_filled_state_shares": {"O": 0.93, "Si": 0.07, "Hf": 0.0, "Ga": 0.0, "Al": 0.0}, "lowest_empty_state_shares": {"O": 0.4, "Si": 0.0, "Hf": 0.6, "Ga": 0.0, "Al": 0.0}, "threshold_shift_V": 0.262, "largest_force_left_eV_per_angstrom": 0.086, "dopants": {"Al": {"effective_coordination_number": 4.07, "oxygen_bond_angstrom": 1.783, "share_of_its_oxygens_on_Si": 0.37, "share_of_its_oxygens_on_Hf": 0.68}, "Ga": {"effective_coordination_number": 3.99, "oxygen_bond_angstrom": 1.838, "share_of_its_oxygens_on_Si": 0.38, "share_of_its_oxygens_on_Hf": 0.62}}, "Si_O_Si_bridges": 42, "oxygens_on_one_Si": 11, "O_O_bonds": 0}, "structure_from_the_learned_potentials": {"cell_angstrom": [10.5, 10.5, 28.0], "elements": "O O O O Si O Si O O O O O Si O O Si Si Si O Si Si O O O Si O Si O O Si O O O Si O O O O O Si Si O O Si O O O O O Si Si O O O O O O Si Si O Si O O O Si Si O O Si O O Si O O Hf Hf O O O O O O O O O Hf Hf O Hf O Hf Hf Hf Hf O O Hf O Hf O O O O O O O O Hf Hf O Hf Hf Hf O O O Hf O O O O O O Hf O Hf O O O O O O Hf Hf O O O Hf O O O O Hf Hf O Ga O O O O O O Al Al Ga O Al O Al O Al O Al O", "tags": "10110000110111101011100100001110110111110001000101110100000011100101001011211212112221121211122221221211121222221122222121121111121221211112221211111111111111111111", "positions_angstrom": [[5.54, 6.646, 10.014], [8.443, 6.073, 7.656], [4.98, 4.007, 14.107], [5.886, 0.079, 11.979], [9.724, 2.888, 8.137], [2.887, 0.908, 7.842], [4.263, 3.494, 6.81], [10.034, 6.24, 5.646], [0.556, 9.376, 10.079], [8.417, 2.89, 11.828], [4.219, 4.968, 6.143], [9.501, 6.605, 10.194], [3.558, 1.783, 9.094], [6.509, 4.894, 12.163], [0.835, 6.767, 12.02], [7.697, 0.242, 5.667], [2.507, 1.866, 11.997], [8.454, 5.959, 6.023], [6.98, 1.646, 10.222], [2.45, 6.761, 11.907], [6.037, 5.235, 13.676], [3.634, 6.554, 8.004], [2.22, 6.694, 5.84], [9.142, 0.36, 11.325], [1.938, 1.7, 6.755], [7.77, 4.581, 5.433], [6.352, 8.117, 5.927], [4.83, 7.526, 5.782], [7.805, 4.719, 9.954], [6.001, 0.381, 10.402], [0.2, 9.528, 12.86], [3.028, 2.708, 6.054], [8.911, 8.783, 8.724], [8.942, 5.526, 9.099], [8.655, 2.882, 6.95], [9.38, 1.96, 9.389], [5.924, 1.292, 14.378], [3.641, 0.97, 12.753], [2.907, 2.298, 10.474], [8.51, 1.701, 10.708], [7.491, 9.409, 8.31], [9.236, 10.458, 5.224], [0.541, 7.594, 7.741], [0.183, 10.275, 11.459], [6.641, 9.567, 5.195], [3.904, 3.24, 8.402], [10.012, 4.357, 8.772], [6.7, 9.646, 9.676], [6.643, 8.289, 7.51], [4.122, 6.492, 9.521], [7.896, 4.404, 11.526], [1.166, 1.034, 11.663], [7.672, 0.173, 7.301], [8.91, 7.645, 12.759], [0.144, 10.117, 7.508], [0.609, 8.67, 5.34], [5.844, 3.1, 6.639], [0.024, 8.908, 8.589], [0.727, 7.261, 6.14], [7.322, 1.73, 5.115], [9.748, 6.66, 11.824], [3.052, 5.8, 13.051], [2.79, 6.258, 10.382], [1.306, 0.767, 5.583], [0.179, 10.134, 5.878], [4.999, 0.328, 13.319], [0.671, 2.4, 7.556], [9.15, 5.164, 12.341], [3.73, 6.478, 6.407], [7.495, 7.1, 5.381], [4.683, 0.743, 9.577], [7.357, 3.101, 6.021], [4.795, 5.203, 19.162], [10.286, 1.774, 19.224], [7.295, 6.973, 22.457], [1.471, 3.232, 18.965], [2.569, 4.539, 15.538], [8.443, 1.723, 22.885], [2.004, 5.305, 18.902], [8.769, 3.475, 21.072], [5.182, 1.609, 19.06], [3.305, 3.402, 17.961], [3.192, 5.22, 22.882], [0.795, 3.47, 20.879], [0.756, 8.723, 22.838], [0.938, 10.451, 18.714], [9.196, 2.171, 17.236], [8.444, 8.721, 22.885], [6.043, 3.488, 18.617], [6.043, 3.475, 20.872], [3.227, 8.684, 17.06], [3.61, 1.453, 17.3], [0.702, 7.015, 18.757], [7.295, 3.473, 22.458], [3.198, 8.727, 22.881], [6.002, 8.725, 22.826], [4.634, 8.725, 21.352], [4.525, 6.966, 17.233], [9.886, 8.724, 21.363], [3.198, 1.724, 22.881], [9.567, 7.048, 17.422], [3.514, 3.473, 21.064], [2.192, 10.401, 17.051], [10.006, 0.18, 17.212], [0.205, 5.876, 14.676], [3.519, 6.974, 21.072], [7.107, 5.386, 18.282], [4.634, 1.725, 21.351], [7.298, 10.472, 22.458], [0.754, 1.725, 22.84], [9.886, 1.724, 21.364], [2.048, 3.472, 22.462], [6.111, 10.245, 18.643], [10.344, 8.442, 15.406], [8.767, 6.976, 21.067], [5.998, 5.224, 22.829], [2.048, 6.973, 22.462], [6.045, 6.972, 20.87], [0.797, 6.976, 20.878], [7.258, 4.564, 14.594], [3.518, 10.476, 21.065], [2.102, 8.587, 18.774], [4.891, 8.718, 19.266], [2.052, 10.473, 22.463], [2.754, 8.007, 15.119], [5.911, 6.97, 18.737], [7.838, 2.732, 18.505], [0.734, 2.872, 17.14], [4.744, 10.188, 17.16], [0.75, 5.228, 22.83], [7.253, 8.42, 18.157], [8.44, 5.226, 22.881], [4.632, 5.223, 21.354], [3.261, 5.321, 17.366], [6.002, 1.726, 22.825], [8.211, 9.6, 14.948], [10.036, 5.214, 19.256], [9.457, 4.442, 14.557], [7.432, 0.217, 17.142], [8.771, 10.473, 21.072], [0.796, 10.472, 20.882], [6.046, 10.473, 20.872], [8.946, 8.997, 16.962], [9.882, 5.227, 21.357], [10.075, 8.832, 19.156], [8.852, 5.405, 17.866], [2.963, 1.944, 15.552], [2.34, 3.15, 12.942], [5.503, 6.679, 14.016], [7.955, 2.135, 15.499], [2.381, 1.419, 19.048], [9.14, 4.212, 16.55], [9.486, 8.862, 13.885], [7.259, 0.505, 15.364], [4.12, 7.912, 13.776], [4.914, 9.506, 14.204], [3.228, 4.306, 13.87], [0.122, 2.935, 14.594], [6.31, 3.016, 15.129], [3.196, 8.152, 12.207], [1.118, 7.204, 15.335], [1.774, 6.837, 16.975], [1.573, 2.972, 15.551], [5.552, 3.043, 16.72]]}, "structure_after_r2SCAN": {"cell_angstrom": [10.5, 10.5, 28.0], "elements": "O O O O Si O Si O O O O O Si O O Si Si Si O Si Si O O O Si O Si O O Si O O O Si O O O O O Si Si O O Si O O O O O Si Si O O O O O O Si Si O Si O O O Si Si O O Si O O Si O O Hf Hf O O O O O O O O O Hf Hf O Hf O Hf Hf Hf Hf O O Hf O Hf O O O O O O O O Hf Hf O Hf Hf Hf O O O Hf O O O O O O Hf O Hf O O O O O O Hf Hf O O O Hf O O O O Hf Hf O Ga O O O O O O Al Al Ga O Al O Al O Al O Al O", "tags": "10110000110111101011100100001110110111110001000101110100000011100101001011211212112221121211122221221211121222221122222121121111121221211112221211111111111111111111", "positions_angstrom": [[5.304, 6.471, 10.198], [8.443, 6.073, 7.656], [4.73, 3.688, 13.92], [5.759, -0.079, 11.914], [9.724, 2.888, 8.137], [2.887, 0.908, 7.842], [4.263, 3.494, 6.81], [10.034, 6.24, 5.646], [0.538, 9.235, 10.097], [8.392, 2.792, 11.787], [4.219, 4.968, 6.143], [9.336, 6.559, 10.146], [3.536, 1.783, 9.079], [6.279, 4.554, 11.996], [0.615, 6.584, 12.002], [7.697, 0.242, 5.667], [2.335, 1.664, 11.882], [8.454, 5.959, 6.023], [6.928, 1.586, 10.23], [2.215, 6.528, 11.789], [5.805, 4.892, 13.51], [3.634, 6.554, 8.004], [2.22, 6.694, 5.84], [9.018, 0.201, 11.22], [1.938, 1.7, 6.755], [7.77, 4.581, 5.433], [6.352, 8.117, 5.927], [4.83, 7.526, 5.782], [7.712, 4.58, 9.827], [5.945, 0.319, 10.377], [0.045, 9.422, 12.854], [3.028, 2.708, 6.054], [8.911, 8.8, 8.725], [8.871, 5.459, 9.067], [8.655, 2.882, 6.95], [9.348, 1.934, 9.365], [5.582, 0.961, 14.29], [3.415, 0.665, 12.562], [2.792, 2.238, 10.428], [8.477, 1.6, 10.662], [7.491, 9.409, 8.31], [9.236, 10.458, 5.224], [0.541, 7.594, 7.741], [0.047, 10.12, 11.43], [6.641, 9.567, 5.195], [3.904, 3.24, 8.402], [10.012, 4.357, 8.772], [6.661, 9.603, 9.652], [6.643, 8.289, 7.51], [3.946, 6.354, 9.547], [7.723, 4.24, 11.394], [0.977, 0.916, 11.512], [7.672, 0.173, 7.301], [8.692, 7.576, 12.619], [0.144, 10.117, 7.508], [0.609, 8.67, 5.34], [5.844, 3.1, 6.639], [0.024, 8.908, 8.589], [0.727, 7.261, 6.14], [7.322, 1.73, 5.115], [9.53, 6.55, 11.76], [2.827, 5.533, 12.905], [2.537, 6.043, 10.256], [1.306, 0.767, 5.583], [0.179, 10.134, 5.878], [4.748, 0.026, 13.174], [0.671, 2.4, 7.556], [8.875, 5.084, 12.243], [3.73, 6.478, 6.407], [7.495, 7.1, 5.381], [4.645, 0.741, 9.565], [7.357, 3.101, 6.021], [4.416, 4.735, 18.917], [9.901, 1.308, 18.965], [6.877, 6.475, 22.19], [1.1, 2.759, 18.708], [2.287, 4.105, 15.363], [8.025, 1.226, 22.618], [1.618, 4.823, 18.67], [8.351, 2.977, 20.805], [4.821, 1.135, 18.798], [2.946, 2.917, 17.749], [2.774, 4.722, 22.615], [0.377, 2.973, 20.612], [0.338, 8.225, 22.57], [0.583, 9.98, 18.47], [8.894, 1.717, 17.006], [8.026, 8.224, 22.618], [5.708, 3.027, 18.388], [5.625, 2.978, 20.605], [2.92, 8.206, 16.95], [3.238, 0.976, 17.076], [0.317, 6.513, 18.491], [6.877, 2.975, 22.191], [2.78, 8.229, 22.614], [5.584, 8.227, 22.559], [4.216, 8.228, 21.084], [4.206, 6.468, 16.976], [9.468, 8.226, 21.096], [2.779, 1.226, 22.614], [9.186, 6.559, 17.166], [3.096, 2.975, 20.797], [1.873, 9.91, 16.856], [9.683, -0.268, 16.969], [-0.034, 5.465, 14.495], [3.101, 6.476, 20.805], [6.735, 4.928, 18.008], [4.216, 1.227, 21.084], [6.88, 9.974, 22.191], [0.335, 1.227, 22.572], [9.468, 1.226, 21.097], [1.63, 2.974, 22.194], [5.732, 9.77, 18.401], [10.092, 8.053, 15.27], [8.349, 6.479, 20.799], [5.58, 4.726, 22.562], [1.63, 6.475, 22.195], [5.627, 6.474, 20.603], [0.379, 6.478, 20.611], [7.011, 4.19, 14.42], [3.1, 9.978, 20.798], [1.688, 8.11, 18.592], [4.448, 8.228, 18.97], [1.634, 9.975, 22.196], [2.51, 7.604, 14.96], [5.558, 6.496, 18.474], [7.515, 2.352, 18.239], [0.442, 2.364, 16.86], [4.42, 9.732, 16.901], [0.332, 4.73, 22.563], [6.87, 7.968, 17.942], [8.022, 4.728, 22.614], [4.213, 4.725, 21.086], [2.935, 4.841, 17.184], [5.584, 1.228, 22.558], [7.939, 9.266, 14.809], [9.636, 4.723, 19.001], [9.208, 4.048, 14.307], [7.103, -0.193, 16.996], [8.352, 9.975, 20.805], [0.378, 9.974, 20.615], [5.627, 9.975, 20.605], [8.61, 8.546, 16.804], [9.464, 4.729, 21.09], [9.657, 8.364, 18.862], [8.476, 4.91, 17.592], [2.646, 1.461, 15.327], [2.103, 2.862, 12.909], [5.3, 6.341, 13.885], [7.637, 1.717, 15.316], [2.004, 0.947, 18.842], [8.892, 3.755, 16.291], [9.303, 8.684, 13.803], [6.909, 0.106, 15.227], [3.904, 7.568, 13.642], [4.695, 9.172, 14.005], [2.998, 4.054, 13.739], [-0.174, 2.515, 14.31], [6.035, 2.656, 14.95], [2.989, 7.899, 12.081], [0.857, 6.816, 15.13], [1.466, 6.398, 16.772], [1.292, 2.525, 15.244], [5.215, 2.702, 16.501]]}, "run_times": ["melt and quench of 2 cells with the learned potential PET-MAD, 64 runs (164 atoms): 2,020 to 6,448 s each on 4 vCPUs (AMD EPYC, Intel Xeon).", "r²SCAN relaxation, 128 runs (164 atoms): 102 to 666 s each on 16 vCPUs (AMD EPYC, Intel Xeon).", "HSE06 single point, 4 runs (164 atoms): 408 to 1,128 s each on 16 vCPUs (AMD EPYC, Intel Xeon)."]}